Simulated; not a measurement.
{"formula": "Ca3Mg4Cu2", "space_group": "C2/m", "property": "electric field gradients and quadrupole couplings", "method": {"name": "r²SCAN", "program": "dft", "known_error": "In our tests on 74 crystals, 83 quadrupole couplings of various elements lay typically 10% from the measured ones, and within 25% four times in five, though small ones can be far off."}, "notes": ["The gradients are for atoms at rest. Vzz is the tensor's principal value of largest size. A coupling is the size of eQVzz/h, for the isotope's tabulated quadrupole moment Q (Stone, IAEA, INDC(NDS)-0833, 2021). A site's number counts its element's sites in the structure's order."], "caution": "Some of these results are doubtful; see the notes after them.", "structure": {"cell": {"a": 16.093, "b": 3.86, "c": 7.492, "beta": 95.62}, "sites": [["Ca", "2a", 0, 0, 0], ["Ca", "4i", 0.1567, 0, 0.36], ["Mg", "4i", 0.1996, 0, 0.8552], ["Mg", "4i", 0.4424, 0, 0.3244], ["Cu", "4i", 0.3643, 0, 0.9545]], "relaxed_in": "r²SCAN", "starting_structure": "a calculated one from the Alexandria database"}, "values": {"sites": {"Ca1": {"Vzz_1e21_V_per_m2": 3.76, "asymmetry": 0.14, "isotope": "43Ca", "quadrupole_coupling_size_MHz": 3.71, "highest_NQR_line_MHz": 0.793}, "Ca2": {"Vzz_1e21_V_per_m2": 1.64, "asymmetry": 0.07, "isotope": "43Ca", "quadrupole_coupling_size_MHz": 1.62, "highest_NQR_line_MHz": 0.346}, "Mg1": {"Vzz_1e21_V_per_m2": -0.84, "asymmetry": 0.33, "isotope": "25Mg", "quadrupole_coupling_size_MHz": 4.05, "highest_NQR_line_MHz": 1.19}, "Mg2": {"Vzz_1e21_V_per_m2": -1.06, "asymmetry": 0.21, "isotope": "25Mg", "quadrupole_coupling_size_MHz": 5.08, "highest_NQR_line_MHz": 1.51}, "Cu": {"Vzz_1e21_V_per_m2": -1.42, "asymmetry": 0.36, "Vzz_axis": "towards a neighbouring Mg", "isotope": "63Cu", "quadrupole_coupling_size_MHz": 7.54, "highest_NQR_line_MHz": 3.85}}}, "ground_state": {"method": "r²SCAN", "program": "dft", "energy_above_hull_meV_per_atom": 117, "magnetic_order": "none"}, "notes_on_the_results": {"notes": ["At Cu, a coarser mesh of k-points changes the gradient by 16%.", "By Löwdin's projections, Cu's d orbitals hold 9.82 electrons, and dxy + dx²−y² − (dxz + dyz)/2 − dz² is +0.01, with z along the axis of Vzz. These counts move charge from anions to cations, so they compare only between sites with like neighbours, and to about 0.03 electron. A positive imbalance makes Vzz more positive, but uneven p orbitals, which aren't counted, often outweigh it.", "At Ca1, Ca2, Mg1 and Mg2, a coarser mesh of k-points may change the gradient by up to a quarter, or by 0.04 × 10²¹ V/m² where it is small."]}, "run_times": {"this_property": ["r²SCAN single point with electric field gradients, 2 runs (9 atoms): 18 s (972 k-points) and 26 s (1,920 k-points) on 16 vCPUs.", "r²SCAN single point (9 atoms, 450 k-points): 16 s on 16 vCPUs (Intel Xeon).", "Together these used 16 vCPU-minutes."]}}